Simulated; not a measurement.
{"film": "amorphous In–Zn oxide (In:Zn = 5:1)", "defect": "an oxygen vacancy", "method": "Plane-wave PAW DFT in VASP 6.6.1, with the potentials In_d, Ga_d_GW, Zn, O and H, at 450 eV, in a periodic amorphous cell of about 72 metal atoms, made self-consistent at the one k-point (¼, ¼, ¼). Each run begins with a rough one in PBEsol, which in a charged cell gives a BRMIX warning, as it starts from neutral atoms. Every run is a single point at a structure that r²SCAN relaxed in our DFT code, in a cell that a learned potential had quenched. A defect's structure is a minimum from a search about one site. It needn't be the lowest there, nor its charge the stable one. The cell has one defect for about 100 O, and a uniform background cancels any charge. Its O are matched to the perfect film's by the least movement, which also names any vacant site, and a distance from the defect is from the nearest of that site and its H. r²SCAN and LAK are meta-GGAs, and HSE06 is a screened hybrid. A quadrupole coupling, as NMR sees it, is C_Q = eQV_zz/h, where V_zz is the largest principal value in size of the electric field gradient at the nucleus, with the atoms at rest and no spin. η is that tensor's asymmetry, from 0 to 1, and near 1 the sign of C_Q means little. Q is 2.85783 for ²H, −25.58 for ¹⁷O, 772 for ¹¹⁵In, 107 for ⁷¹Ga and 122 for ⁶⁷Zn, in mb (Pyykkö, Mol. Phys. 116, 1328, 2018), the last good to 8%. The cores are frozen, so their polarisation is left out. The atoms described are any H, any hydroxyl's O, the nearest metal to any H on metal and, where electrons are trapped, the nearby metal or pair of metals whose spheres gain most s electrons in r²SCAN. Beside an H, those must also match the metals that hold the electrons in our DFT code. If that leaves no O or no metal, the most changed one is added, which is that within 4 Å whose 1s level the defect moves most, up or down. In, Ga and Zn count as bonded to O within 2.65, 2.35 and 2.5 Å, and to H within 2.45, 2.2 and 2.25, and H to O within 1.3.", "film's_making": "The film is modelled by 7 cubic, periodic and stoichiometric cells of 174 atoms, with no surface and no hydrogen of their own. A learned potential cooled each from a melt, at 30 K/ps from 1,900 to 700 K, at no pressure. Most compositions were cooled more slowly, but those like this one then tend to crystallise. 1 more of this film's cells was dropped for beginning to crystallise. r²SCAN relaxed the cells to zero pressure, though a cube keeps a shear stress of about 1 GPa, and aged them: it put a vacancy (neutral, and +2) or a proton at each O, or a hydride beside each metal atom, relaxed, undid that and relaxed again, and kept any form that was over 0.04 eV lower with no O–O or metal–metal bond. A wider search can still find lower ones. A sputtered or ALD film isn't made so, and its structure may differ.", "known_errors": "Against PySCF's r²SCAN with all electrons in 11 small molecules, the gradients at In, Ga and Zn were on average 10 to 12% too small with the usual potentials, and 2 to 4% with semicore ones, which free the next s and p shells. With either they were about 4% too small at O, and 3% too large at H. In four cells of amorphous InGaZnO₄, semicore potentials raised In's by 10%, Ga's by 9% and Zn's by 4%. No value here is corrected for that. In five defects' cells with the usual potentials, a cutoff of 600 eV or four k-points moved an element's in r²SCAN by under 1% on average. No larger cell was tried, and no second code has repeated a film.", "lab_check": "Against seven measured couplings of Zn, Ga and O in crystalline oxides and hydroxides, r²SCAN's median miss was 20%, which misses our bar of 15%, LAK's 20% and HSE06's 18%. r²SCAN's were 20 to 26% too small at three Ga, 43% at the one Zn, and up to 17% too large at three O. With semicore potentials, which we tried afterwards, its median miss was 18%. We found none at In or H, or in a film.", "series": "Quadrupole couplings: oxygen vacancies in amorphous In–Zn oxide (In:Zn = 5:1)", "cell": {"name": "cell 6, site 100", "atoms_with_no_defect": "In60 Zn12 O102", "side_Å": 13.24, "film's_density_g/cm³": 6.63}, "charge": "+2", "metals_about_the_vacant_site_in_the_perfect_film": "In2Zn", "atoms_within_4_Å_of_the_defect_or_described_below,_by_their_numbers_in_this_cell,_xyz_in_Å": "the vacant site: 0.00 0.00 0.00; Zn 69: 0.00 -0.76 -1.96; O 77: 1.73 -0.54 -1.16; In 8: 2.02 1.37 -0.34; In 38: -2.52 0.22 0.14; O 145: -1.71 0.16 -1.90; O 156: -0.01 -2.25 1.30; Zn 65: -0.58 1.11 2.27; O 86: 1.16 1.68 1.62; O 168: 0.44 2.77 -0.74; O 89: -2.06 -0.28 2.17; O 129: -2.02 2.07 0.95; O 153: -0.24 -2.71 -1.86; O 137: 2.98 -0.56 1.29; O 122: -2.78 -1.82 -0.43; In 9: 2.03 -2.37 1.31; In 13: -1.33 -3.37 0.05; O 106: 0.50 -0.22 3.66; In 47: -0.96 -1.80 3.16; O 102: 0.94 -0.33 -3.74; In 35: 2.40 0.66 3.01", "nuclei": [{"nucleus": "¹⁷O of atom 122", "is": "the most changed O within 4 Å", "neighbours_(and_how_many_O_each_metal_has)": "In at 2.14 Å (5 O), In at 2.18 Å (6 O), In at 2.18 Å (6 O), In at 2.37 Å (6 O)", "from_the_defect_Å": 3.35, "in_the_perfect_film": "In at 2.09 Å (5 O), In at 2.09 Å (6 O), In at 2.11 Å (6 O)", "moved_from_there_Å": 0.4, "in_the_perfect_film_in_r²SCAN": {"C_Q_MHz": 3.77, "η": 0.82}, "C_Q_MHz": {"r²SCAN": -1.5, "LAK": -1.4, "HSE06": -1.63}, "η": {"r²SCAN": 0.26, "LAK": 0.23, "HSE06": 0.24}}, {"nucleus": "¹¹⁵In of atom 38", "is": "the most changed metal within 4 Å", "neighbours": "O at 2.07, 2.14, 2.15, 2.15 and 2.19 Å; nearest metal Zn at 3.02 Å", "from_the_defect_Å": 2.54, "in_the_perfect_film": "O at 2.11, 2.11, 2.20, 2.21, 2.22 and 2.29 Å; nearest metal Zn at 2.81 Å", "moved_from_there_Å": 0.31, "in_the_perfect_film_in_r²SCAN": {"C_Q_MHz": -191, "η": 0.3}, "C_Q_MHz": {"r²SCAN": -246, "LAK": -245, "HSE06": -261}, "η": {"r²SCAN": 0.57, "LAK": 0.57, "HSE06": 0.56}}], "other_atoms_within_4_Å": {"columns": "the atom (and its neighbours), its distance from the defect in Å, C_Q in MHz in the perfect film in r²SCAN, the same here in r²SCAN, LAK and HSE06, and η here in r²SCAN", "rows": ["Zn 69 (4 O) 2.10 22.7 22.1 22.4 22.5 0.69", "O 77 (In2Zn, was In3Zn) 2.15 4.19 -3.41 -3.32 -3.60 0.93", "In 8 (5 O, was 6 O) 2.46 -241 -238 -235 -252 0.93", "O 145 (In3Zn) 2.56 -1.20 1.20 1.10 1.23 0.94", "O 156 (In3, was In4) 2.59 3.64 5.22 4.80 5.53 0.30", "Zn 65 (5 O, was 4 O) 2.60 -22.7 -16.0 -16.3 -16.7 0.50", "O 86 (In3Zn) 2.61 2.12 1.89 1.65 2.05 0.40", "O 168 (In3, was In4) 2.90 3.36 3.67 3.40 3.87 0.51", "O 89 (In3Zn) 3.01 3.54 2.99 2.85 3.16 0.46", "O 129 (In2Zn2) 3.04 -2.88 -3.15 -2.91 -3.39 0.72", "O 153 (InZn3) 3.29 -1.03 1.17 1.12 1.18 0.53", "O 137 (In3, was In4) 3.30 4.00 5.75 5.43 6.03 0.36", "In 9 (4 O, was 5 O) 3.39 -206 153 152 161 0.95", "In 13 (6 O) 3.63 180 134 -134 -139 1.00", "O 106 (In3Zn) 3.70 0.97 2.78 2.54 3.05 0.27", "In 47 (5 O, was 6 O) 3.76 243 242 239 251 0.19", "O 102 (In3Zn) 3.87 3.80 3.70 3.40 3.94 0.16", "In 35 (5 O) 3.90 222 248 243 259 0.74"]}, "run_times": ["r²SCAN ground state, with core levels and field gradients, in VASP, 2 runs (173 to 174 atoms): 508 to 717 s each on 16 vCPUs (AMD EPYC).", "LAK ground state, with core levels and field gradients, in VASP (173 atoms): 767 s on 16 vCPUs (Intel Xeon).", "HSE06 ground state, with core levels and field gradients, in VASP (173 atoms): 2,371 s on 16 vCPUs (Intel Xeon)."]}